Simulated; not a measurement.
{"formula": "NaPb2CrCl8", "space_group": "P2/m", "property": "effective masses", "method": {"name": "r²SCAN+U+rVV10 without spin–orbit coupling or phonons, as the bare bands' conductivity masses, averaged over each edge's carriers at 300 K", "program": "The DFT code and BoltzTraP2 26.3.1"}, "notes": ["A carrier's mass is the harmonic mean over directions.", "The distance to the next band is the least at one k-point, among the states within 0.1 eV of the edge.", "Spin–orbit coupling on its heavy atoms can change the masses markedly.", "The moments are held in their order, which a real crystal may have lost at 300 K. Another order, even of nearly the same energy, can halve or double a heavy mass.", "These masses can depend strongly on the U, and with the same U two codes differed by a quarter in one of our tests. Real carriers in such a crystal may hop as small polarons, which are left out.", "The remaining notes are on the crystal's structure and ground state.", "In our tests on five chlorides and bromides, the gap in r²SCAN with a U was up to 1.5 eV too narrow.", "r²SCAN+U+rVV10 can choose the wrong magnetic order, or give one to a crystal that really has none."], "caution": "Some of these results are doubtful; see the notes after them.", "values": {"electron_mass_mₑ": 5.7, "electron_masses_by_direction_mₑ": {"along c": 2.5, "along b": 9.5, "normal to the bc plane": 46}, "electron_density_of_states_mass_mₑ": 4.5, "effective_density_of_conduction_states_at_300_K_per_cm3": 2.4e+20, "distance_to_the_next_conduction_band_of_its_spin_eV": 0.03, "hole_mass_mₑ": 1.3, "hole_masses_by_direction_mₑ": {"at 12° from the normal to the ab plane": 0.71, "at 12° from a": 1.7, "along b": 3.6}, "hole_density_of_states_mass_mₑ": 1.6, "effective_density_of_valence_states_at_300_K_per_cm3": 4.9e+19, "distance_to_the_next_valence_band_of_its_spin_eV": 0.15}, "structure": {"cell": {"a": 6.161, "b": 8.044, "c": 6.487, "beta": 91.02}, "sites": [["Na", "1a", 0, 0, 0], ["Pb", "2l", 0.5, 0.2594, 0.5], ["Cr", "1b", 0, 0.5, 0], ["Cl", "2m", 0.2583, 0, 0.657], ["Cl", "2n", 0.1975, 0.5, 0.6925], ["Cl", "4o", 0.2278, 0.2856, 0.1321]], "relaxed_in": "r²SCAN+U+rVV10 (U = 1 eV on Cr)", "starting_structure": "a calculated one from the Alexandria database"}, "ground_state": {"method": "r²SCAN+U+rVV10", "program": "dft", "energy_above_hull_meV_per_atom": 75, "magnetic_order": "antiferromagnetic"}, "notes_on_the_results": {"notes": ["The magnetic cell is twice as large as the crystal's primitive cell. That folds the bands, so the next band can be the same one, brought from another wavevector."], "on_the_method": {"known_error": "We have no test on magnets or on bands as narrow as its electrons', whose masses depend strongly on the functional and the U, and whose real carriers often hop as small polarons."}}, "run_times": {"this_property": ["r²SCAN+U+rVV10 single point with band energies, 6 runs (24 atoms, 64 k-points, spin-polarised): from 26 s (bands at 12 k-points) to 3.6 min (bands at 320 k-points) on 16 vCPUs (Intel Xeon), summing to 12 min.", "BoltzTraP2, band interpolation and Boltzmann transport (24 atoms, 12 bands, 456 irreducible k-points): 11 s on 4 vCPUs (AMD EPYC).", "Together these used 3.1 vCPU-hours."]}}